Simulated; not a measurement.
{"series": "on α-cristobalite SiO₂(101) with 4.9 single silanols per nm²: first SiMeL₃ binds at O–H and loses L as HL; and in this step NH₃ replaces the grafted group's L with NH₂, releasing HL", "what_changes": "the ligand L", "about": "These values are gathered from the members' own records, and the series may have further members that aren't given here. A pair of members is compared in the methods that have both. The methods disagree on it if two put it in opposite orders, each by more than any stated margin, and it's otherwise too close to tell if one is within that margin. Signs are counted likewise. A percentage is null where the mean size is within the margin. Agreement between methods doesn't show that they're right.", "quantities": [{"quantity": "the barrier from the lowest earlier minimum on the surface to the saddle, in eV", "methods_and_checks": ["Plane-wave PAW DFT on slabs in VASP 6.6.1, with no zero-point terms. A learned potential proposed the structures, r²SCAN+rVV10 converged them, and any other method is a single point on those. This sort of step missed our check against measurements. Against 4 measured apparent activation energies, of silanes with silica's OH and of water with Al–CH₃, with zero-point terms added, r²SCAN+rVV10 was off by 0.27 eV on average (31% of their mean size), and too low in 2. On the same structures the error was 0.26 eV (30%) in HSE06-D3(BJ), 0.28 eV (33%) in rev-vdW-DF2, 0.48 eV (56%) in RPBE. Of 5 differences over 0.3 eV between those cases, r²SCAN+rVV10 had the right sign in 3, and was off by 0.45 eV (55%) on average. One reference was measured in supercritical CO₂, and one is our slope through two measured rates. No barrier of a metal precursor, or on a nitride, was checked. As a rough test of energies, one molecule's ligand exchanges in r²SCAN+rVV10 released this share of a whole cycle's measured heat, which includes the film's condensation: 72% for Al₂O₃. These checks, and any counts of repeated searches, are from calculations in our DFT code, another code. On our DFT code's structures for 81 cases, VASP's barriers and energies differed from that code's by a mean 0.016 eV in r²SCAN+rVV10 (1.4% of their mean size), by 0.009 eV or less in HSE06-D3(BJ) and RPBE (under 1%), and by 0.031 eV in rev-vdW-DF2 (3%). In the 38 quickest of 64 cases that were repeated whole, r²SCAN+rVV10's values differed by a median 0.013 eV (1%). But three of those searches ended with another path or site, and had values up to fourfold, or 1.5 eV, apart. RPBE has no dispersion term, so can put a state that dispersion binds, as it does a large adsorbed molecule, far too high. The methods' agreement is therefore also counted without it. A value “on a cluster” is a hybrid's on the slab, corrected to the named method on a cluster that is cut from it, and so isn't independent of that hybrid's."], "members": [{"member": "Cl", "r²SCAN+rVV10": 0.7, "CCSD(T) on a cluster": 0.79, "HSE06-D3(BJ)": 0.75, "rev-vdW-DF2": 0.7, "RPBE": 1.01, "ωB97M-V on a cluster": 0.77}, {"member": "H", "note": "Its own record lists a doubt.", "r²SCAN+rVV10": 1.3, "CCSD(T) on a cluster": 1.57, "HSE06-D3(BJ)": 1.36, "rev-vdW-DF2": 1.3, "RPBE": 1.47, "ωB97M-V on a cluster": 1.49}, {"member": "NMe₂", "note": "Its value was withheld."}], "agreement": {"margin": 0.03, "all methods but CCSD(T) on a cluster and RPBE and ωB97M-V on a cluster": {"on_each_member's_sign": {"agree": 2, "disagree": 0}, "on_each_pair's_order": {"agree": 1, "disagree": 0}}, "all methods": {"on_each_member's_sign": {"agree": 2, "disagree": 0}, "on_each_pair's_order": {"agree": 1, "disagree": 0}}, "HSE06-D3(BJ) against r²SCAN+rVV10": {"on_each_member's_sign": {"agree": 2, "disagree": 0}, "on_each_pair's_order": {"agree": 1, "disagree": 0}, "mean_difference": 0.055, "mean_absolute_difference_as_percent_of_the_mean_size": 5.5, "mean_absolute_difference_in_changes_between_members_as_percent_of_their_mean_size": 1.7}, "rev-vdW-DF2 against r²SCAN+rVV10": {"on_each_member's_sign": {"agree": 2, "disagree": 0}, "on_each_pair's_order": {"agree": 1, "disagree": 0}, "mean_difference": 0.0, "mean_absolute_difference_as_percent_of_the_mean_size": 0.0, "mean_absolute_difference_in_changes_between_members_as_percent_of_their_mean_size": 0.0}, "CCSD(T) on a cluster against r²SCAN+rVV10": {"on_each_member's_sign": {"agree": 2, "disagree": 0}, "on_each_pair's_order": {"agree": 1, "disagree": 0}, "mean_difference": 0.18, "mean_absolute_difference_as_percent_of_the_mean_size": 18.0, "mean_absolute_difference_in_changes_between_members_as_percent_of_their_mean_size": 30.0}, "RPBE against r²SCAN+rVV10": {"on_each_member's_sign": {"agree": 2, "disagree": 0}, "on_each_pair's_order": {"agree": 1, "disagree": 0}, "mean_difference": 0.24, "mean_absolute_difference_as_percent_of_the_mean_size": 24.0, "mean_absolute_difference_in_changes_between_members_as_percent_of_their_mean_size": 23.3}, "ωB97M-V on a cluster against r²SCAN+rVV10": {"on_each_member's_sign": {"agree": 2, "disagree": 0}, "on_each_pair's_order": {"agree": 1, "disagree": 0}, "mean_difference": 0.13, "mean_absolute_difference_as_percent_of_the_mean_size": 13.0, "mean_absolute_difference_in_changes_between_members_as_percent_of_their_mean_size": 20.0}}}, {"quantity": "the largest rise on the whole way from the reactants to the products, any desorption included, in eV", "methods_and_checks": ["Plane-wave PAW DFT on slabs in VASP 6.6.1, with no zero-point terms. A learned potential proposed the structures, r²SCAN+rVV10 converged them, and any other method is a single point on those. This sort of step missed our check against measurements. Against 4 measured apparent activation energies, of silanes with silica's OH and of water with Al–CH₃, with zero-point terms added, r²SCAN+rVV10 was off by 0.27 eV on average (31% of their mean size), and too low in 2. On the same structures the error was 0.26 eV (30%) in HSE06-D3(BJ), 0.28 eV (33%) in rev-vdW-DF2, 0.48 eV (56%) in RPBE. Of 5 differences over 0.3 eV between those cases, r²SCAN+rVV10 had the right sign in 3, and was off by 0.45 eV (55%) on average. One reference was measured in supercritical CO₂, and one is our slope through two measured rates. No barrier of a metal precursor, or on a nitride, was checked. As a rough test of energies, one molecule's ligand exchanges in r²SCAN+rVV10 released this share of a whole cycle's measured heat, which includes the film's condensation: 72% for Al₂O₃. These checks, and any counts of repeated searches, are from calculations in our DFT code, another code. On our DFT code's structures for 81 cases, VASP's barriers and energies differed from that code's by a mean 0.016 eV in r²SCAN+rVV10 (1.4% of their mean size), by 0.009 eV or less in HSE06-D3(BJ) and RPBE (under 1%), and by 0.031 eV in rev-vdW-DF2 (3%). In the 38 quickest of 64 cases that were repeated whole, r²SCAN+rVV10's values differed by a median 0.013 eV (1%). But three of those searches ended with another path or site, and had values up to fourfold, or 1.5 eV, apart. RPBE has no dispersion term, so can put a state that dispersion binds, as it does a large adsorbed molecule, far too high. The methods' agreement is therefore also counted without it. A value “on a cluster” is a hybrid's on the slab, corrected to the named method on a cluster that is cut from it, and so isn't independent of that hybrid's."], "members": [{"member": "Cl", "r²SCAN+rVV10": 0.89, "CCSD(T) on a cluster": 0.81, "HSE06-D3(BJ)": 0.9, "rev-vdW-DF2": 0.88, "RPBE": 1.01, "ωB97M-V on a cluster": 0.84}, {"member": "H", "note": "Its own record lists a doubt.", "r²SCAN+rVV10": 1.3, "CCSD(T) on a cluster": 1.57, "HSE06-D3(BJ)": 1.36, "rev-vdW-DF2": 1.3, "RPBE": 1.47, "ωB97M-V on a cluster": 1.49}, {"member": "NMe₂", "note": "Its value was withheld."}], "agreement": {"margin": 0.03, "all methods but CCSD(T) on a cluster and RPBE and ωB97M-V on a cluster": {"on_each_member's_sign": {"agree": 2, "disagree": 0}, "on_each_pair's_order": {"agree": 1, "disagree": 0}}, "all methods": {"on_each_member's_sign": {"agree": 2, "disagree": 0}, "on_each_pair's_order": {"agree": 1, "disagree": 0}}, "HSE06-D3(BJ) against r²SCAN+rVV10": {"on_each_member's_sign": {"agree": 2, "disagree": 0}, "on_each_pair's_order": {"agree": 1, "disagree": 0}, "mean_difference": 0.035, "mean_absolute_difference_as_percent_of_the_mean_size": 3.2, "mean_absolute_difference_in_changes_between_members_as_percent_of_their_mean_size": 12.2}, "rev-vdW-DF2 against r²SCAN+rVV10": {"on_each_member's_sign": {"agree": 2, "disagree": 0}, "on_each_pair's_order": {"agree": 1, "disagree": 0}, "mean_difference": -0.005, "mean_absolute_difference_as_percent_of_the_mean_size": 0.5, "mean_absolute_difference_in_changes_between_members_as_percent_of_their_mean_size": 2.4}, "CCSD(T) on a cluster against r²SCAN+rVV10": {"on_each_member's_sign": {"agree": 2, "disagree": 0}, "on_each_pair's_order": {"agree": 1, "disagree": 0}, "mean_difference": 0.095, "mean_absolute_difference_as_percent_of_the_mean_size": 16.0, "mean_absolute_difference_in_changes_between_members_as_percent_of_their_mean_size": 85.4}, "RPBE against r²SCAN+rVV10": {"on_each_member's_sign": {"agree": 2, "disagree": 0}, "on_each_pair's_order": {"agree": 1, "disagree": 0}, "mean_difference": 0.145, "mean_absolute_difference_as_percent_of_the_mean_size": 13.2, "mean_absolute_difference_in_changes_between_members_as_percent_of_their_mean_size": 12.2}, "ωB97M-V on a cluster against r²SCAN+rVV10": {"on_each_member's_sign": {"agree": 2, "disagree": 0}, "on_each_pair's_order": {"agree": 1, "disagree": 0}, "mean_difference": 0.07, "mean_absolute_difference_as_percent_of_the_mean_size": 11.0, "mean_absolute_difference_in_changes_between_members_as_percent_of_their_mean_size": 58.5}}}, {"quantity": "the saddle's energy from the gas, in eV", "methods_and_checks": ["Plane-wave PAW DFT on slabs in VASP 6.6.1, with no zero-point terms. A learned potential proposed the structures, r²SCAN+rVV10 converged them, and any other method is a single point on those. This sort of step missed our check against measurements. Against 4 measured apparent activation energies, of silanes with silica's OH and of water with Al–CH₃, with zero-point terms added, r²SCAN+rVV10 was off by 0.27 eV on average (31% of their mean size), and too low in 2. On the same structures the error was 0.26 eV (30%) in HSE06-D3(BJ), 0.28 eV (33%) in rev-vdW-DF2, 0.48 eV (56%) in RPBE. Of 5 differences over 0.3 eV between those cases, r²SCAN+rVV10 had the right sign in 3, and was off by 0.45 eV (55%) on average. One reference was measured in supercritical CO₂, and one is our slope through two measured rates. No barrier of a metal precursor, or on a nitride, was checked. As a rough test of energies, one molecule's ligand exchanges in r²SCAN+rVV10 released this share of a whole cycle's measured heat, which includes the film's condensation: 72% for Al₂O₃. These checks, and any counts of repeated searches, are from calculations in our DFT code, another code. On our DFT code's structures for 81 cases, VASP's barriers and energies differed from that code's by a mean 0.016 eV in r²SCAN+rVV10 (1.4% of their mean size), by 0.009 eV or less in HSE06-D3(BJ) and RPBE (under 1%), and by 0.031 eV in rev-vdW-DF2 (3%). In the 38 quickest of 64 cases that were repeated whole, r²SCAN+rVV10's values differed by a median 0.013 eV (1%). But three of those searches ended with another path or site, and had values up to fourfold, or 1.5 eV, apart. RPBE has no dispersion term, so can put a state that dispersion binds, as it does a large adsorbed molecule, far too high. The methods' agreement is therefore also counted without it. A value “on a cluster” is a hybrid's on the slab, corrected to the named method on a cluster that is cut from it, and so isn't independent of that hybrid's."], "members": [{"member": "Cl", "r²SCAN+rVV10": -0.04, "CCSD(T) on a cluster": 0.14, "HSE06-D3(BJ)": 0.03, "rev-vdW-DF2": -0.04, "RPBE": 0.62, "ωB97M-V on a cluster": 0.12}, {"member": "H", "note": "Its own record lists a doubt.", "r²SCAN+rVV10": 0.53, "CCSD(T) on a cluster": 0.9, "HSE06-D3(BJ)": 0.61, "rev-vdW-DF2": 0.56, "RPBE": 1.09, "ωB97M-V on a cluster": 0.8}, {"member": "NMe₂", "note": "Its value was withheld."}], "agreement": {"margin": 0.03, "all methods but CCSD(T) on a cluster and RPBE and ωB97M-V on a cluster": {"on_each_member's_sign": {"agree": 1, "disagree": 0, "too_close_to_tell": 1}, "on_each_pair's_order": {"agree": 1, "disagree": 0}}, "all methods": {"on_each_member's_sign": {"agree": 1, "disagree": 1}, "on_each_pair's_order": {"agree": 1, "disagree": 0}}, "HSE06-D3(BJ) against r²SCAN+rVV10": {"on_each_member's_sign": {"agree": 1, "disagree": 0, "too_close_to_tell": 1}, "on_each_pair's_order": {"agree": 1, "disagree": 0}, "mean_difference": 0.075, "mean_absolute_difference_as_percent_of_the_mean_size": 26.3, "mean_absolute_difference_in_changes_between_members_as_percent_of_their_mean_size": 1.8}, "rev-vdW-DF2 against r²SCAN+rVV10": {"on_each_member's_sign": {"agree": 2, "disagree": 0}, "on_each_pair's_order": {"agree": 1, "disagree": 0}, "mean_difference": 0.015, "mean_absolute_difference_as_percent_of_the_mean_size": 5.3, "mean_absolute_difference_in_changes_between_members_as_percent_of_their_mean_size": 5.3}, "CCSD(T) on a cluster against r²SCAN+rVV10": {"on_each_member's_sign": {"agree": 1, "disagree": 1}, "on_each_pair's_order": {"agree": 1, "disagree": 0}, "mean_difference": 0.275, "mean_absolute_difference_as_percent_of_the_mean_size": 96.5, "mean_absolute_difference_in_changes_between_members_as_percent_of_their_mean_size": 33.3}, "RPBE against r²SCAN+rVV10": {"on_each_member's_sign": {"agree": 1, "disagree": 1}, "on_each_pair's_order": {"agree": 1, "disagree": 0}, "mean_difference": 0.61, "mean_absolute_difference_as_percent_of_the_mean_size": 214.0, "mean_absolute_difference_in_changes_between_members_as_percent_of_their_mean_size": 17.5}, "ωB97M-V on a cluster against r²SCAN+rVV10": {"on_each_member's_sign": {"agree": 1, "disagree": 1}, "on_each_pair's_order": {"agree": 1, "disagree": 0}, "mean_difference": 0.215, "mean_absolute_difference_as_percent_of_the_mean_size": 75.4, "mean_absolute_difference_in_changes_between_members_as_percent_of_their_mean_size": 19.3}}}, {"quantity": "the adsorption energy, in eV", "methods_and_checks": ["Plane-wave PAW DFT on slabs in VASP 6.6.1, with no zero-point terms. A learned potential proposed the structures, r²SCAN+rVV10 converged them, and any other method is a single point on those. This sort of step missed our check against measurements. Against 4 measured apparent activation energies, of silanes with silica's OH and of water with Al–CH₃, with zero-point terms added, r²SCAN+rVV10 was off by 0.27 eV on average (31% of their mean size), and too low in 2. On the same structures the error was 0.26 eV (30%) in HSE06-D3(BJ), 0.28 eV (33%) in rev-vdW-DF2, 0.48 eV (56%) in RPBE. Of 5 differences over 0.3 eV between those cases, r²SCAN+rVV10 had the right sign in 3, and was off by 0.45 eV (55%) on average. One reference was measured in supercritical CO₂, and one is our slope through two measured rates. No barrier of a metal precursor, or on a nitride, was checked. As a rough test of energies, one molecule's ligand exchanges in r²SCAN+rVV10 released this share of a whole cycle's measured heat, which includes the film's condensation: 72% for Al₂O₃. These checks, and any counts of repeated searches, are from calculations in our DFT code, another code. On our DFT code's structures for 81 cases, VASP's barriers and energies differed from that code's by a mean 0.016 eV in r²SCAN+rVV10 (1.4% of their mean size), by 0.009 eV or less in HSE06-D3(BJ) and RPBE (under 1%), and by 0.031 eV in rev-vdW-DF2 (3%). In the 38 quickest of 64 cases that were repeated whole, r²SCAN+rVV10's values differed by a median 0.013 eV (1%). But three of those searches ended with another path or site, and had values up to fourfold, or 1.5 eV, apart. RPBE has no dispersion term, so can put a state that dispersion binds, as it does a large adsorbed molecule, far too high. The methods' agreement is therefore also counted without it. A value “on a cluster” is a hybrid's on the slab, corrected to the named method on a cluster that is cut from it, and so isn't independent of that hybrid's."], "members": [{"member": "Cl", "r²SCAN+rVV10": -0.74, "CCSD(T) on a cluster": -0.65, "HSE06-D3(BJ)": -0.72, "rev-vdW-DF2": -0.74, "RPBE": -0.4, "ωB97M-V on a cluster": -0.66}, {"member": "H", "note": "Its own record lists a doubt.", "r²SCAN+rVV10": -0.77, "CCSD(T) on a cluster": -0.67, "HSE06-D3(BJ)": -0.75, "rev-vdW-DF2": -0.75, "RPBE": -0.38, "ωB97M-V on a cluster": -0.69}, {"member": "NMe₂", "note": "Its own record lists a doubt.", "r²SCAN+rVV10": -0.67, "CCSD(T) on a cluster": -0.66, "HSE06-D3(BJ)": -0.67, "rev-vdW-DF2": -0.63, "RPBE": -0.34, "ωB97M-V on a cluster": -0.66}], "agreement": {"margin": 0.03, "all methods but CCSD(T) on a cluster and RPBE and ωB97M-V on a cluster": {"on_each_member's_sign": {"agree": 3, "disagree": 0}, "on_each_pair's_order": {"agree": 2, "disagree": 0, "too_close_to_tell": 1}}, "all methods": {"on_each_member's_sign": {"agree": 3, "disagree": 0}, "on_each_pair's_order": {"agree": 0, "disagree": 0, "too_close_to_tell": 3}}, "HSE06-D3(BJ) against r²SCAN+rVV10": {"on_each_member's_sign": {"agree": 3, "disagree": 0}, "on_each_pair's_order": {"agree": 2, "disagree": 0, "too_close_to_tell": 1}, "mean_difference": 0.0133, "mean_absolute_difference_as_percent_of_the_mean_size": 1.8, "mean_absolute_difference_in_changes_between_members_as_percent_of_their_mean_size": 20.0}, "rev-vdW-DF2 against r²SCAN+rVV10": {"on_each_member's_sign": {"agree": 3, "disagree": 0}, "on_each_pair's_order": {"agree": 2, "disagree": 0, "too_close_to_tell": 1}, "mean_difference": 0.02, "mean_absolute_difference_as_percent_of_the_mean_size": 2.8, "mean_absolute_difference_in_changes_between_members_as_percent_of_their_mean_size": 40.0}, "CCSD(T) on a cluster against r²SCAN+rVV10": {"on_each_member's_sign": {"agree": 3, "disagree": 0}, "on_each_pair's_order": {"agree": 0, "disagree": 0, "too_close_to_tell": 3}, "mean_difference": 0.0667, "mean_absolute_difference_as_percent_of_the_mean_size": 9.2, "mean_absolute_difference_in_changes_between_members_as_percent_of_their_mean_size": 90.0}, "RPBE against r²SCAN+rVV10": {"on_each_member's_sign": {"agree": 3, "disagree": 0}, "on_each_pair's_order": {"agree": 2, "disagree": 0, "too_close_to_tell": 1}, "mean_difference": 0.353, "mean_absolute_difference_as_percent_of_the_mean_size": 48.6, "mean_absolute_difference_in_changes_between_members_as_percent_of_their_mean_size": 60.0}, "ωB97M-V on a cluster against r²SCAN+rVV10": {"on_each_member's_sign": {"agree": 3, "disagree": 0}, "on_each_pair's_order": {"agree": 0, "disagree": 0, "too_close_to_tell": 3}, "mean_difference": 0.0567, "mean_absolute_difference_as_percent_of_the_mean_size": 7.8, "mean_absolute_difference_in_changes_between_members_as_percent_of_their_mean_size": 70.0}}}, {"quantity": "the reaction energy, in eV", "methods_and_checks": ["Plane-wave PAW DFT on slabs in VASP 6.6.1, with no zero-point terms. A learned potential proposed the structures, r²SCAN+rVV10 converged them, and any other method is a single point on those. This sort of step missed our check against measurements. Against 4 measured apparent activation energies, of silanes with silica's OH and of water with Al–CH₃, with zero-point terms added, r²SCAN+rVV10 was off by 0.27 eV on average (31% of their mean size), and too low in 2. On the same structures the error was 0.26 eV (30%) in HSE06-D3(BJ), 0.28 eV (33%) in rev-vdW-DF2, 0.48 eV (56%) in RPBE. Of 5 differences over 0.3 eV between those cases, r²SCAN+rVV10 had the right sign in 3, and was off by 0.45 eV (55%) on average. One reference was measured in supercritical CO₂, and one is our slope through two measured rates. No barrier of a metal precursor, or on a nitride, was checked. As a rough test of energies, one molecule's ligand exchanges in r²SCAN+rVV10 released this share of a whole cycle's measured heat, which includes the film's condensation: 72% for Al₂O₃. These checks, and any counts of repeated searches, are from calculations in our DFT code, another code. On our DFT code's structures for 81 cases, VASP's barriers and energies differed from that code's by a mean 0.016 eV in r²SCAN+rVV10 (1.4% of their mean size), by 0.009 eV or less in HSE06-D3(BJ) and RPBE (under 1%), and by 0.031 eV in rev-vdW-DF2 (3%). In the 38 quickest of 64 cases that were repeated whole, r²SCAN+rVV10's values differed by a median 0.013 eV (1%). But three of those searches ended with another path or site, and had values up to fourfold, or 1.5 eV, apart. RPBE has no dispersion term, so can put a state that dispersion binds, as it does a large adsorbed molecule, far too high. The methods' agreement is therefore also counted without it. A value “on a cluster” is a hybrid's on the slab, corrected to the named method on a cluster that is cut from it, and so isn't independent of that hybrid's."], "members": [{"member": "Cl", "r²SCAN+rVV10": 0.09, "HSE06-D3(BJ)": 0.14, "rev-vdW-DF2": 0.09, "RPBE": 0.23}, {"member": "H", "note": "Its own record lists a doubt.", "r²SCAN+rVV10": -0.96, "CCSD(T) on a cluster": -0.84, "HSE06-D3(BJ)": -0.84, "rev-vdW-DF2": -0.91, "RPBE": -0.6, "ωB97M-V on a cluster": -0.86}, {"member": "NMe₂", "note": "Its own record lists a doubt.", "r²SCAN+rVV10": -0.09, "HSE06-D3(BJ)": -0.09, "rev-vdW-DF2": -0.04, "RPBE": -0.28}], "agreement": {"margin": 0.03, "all methods but RPBE and CCSD(T) on a cluster and ωB97M-V on a cluster": {"on_each_member's_sign": {"agree": 3, "disagree": 0}, "on_each_pair's_order": {"agree": 3, "disagree": 0}}, "all methods": {"on_each_member's_sign": {"agree": 3, "disagree": 0}, "on_each_pair's_order": {"agree": 3, "disagree": 0}}, "HSE06-D3(BJ) against r²SCAN+rVV10": {"on_each_member's_sign": {"agree": 3, "disagree": 0}, "on_each_pair's_order": {"agree": 3, "disagree": 0}, "mean_difference": 0.0567, "mean_absolute_difference_as_percent_of_the_mean_size": 14.9, "mean_absolute_difference_in_changes_between_members_as_percent_of_their_mean_size": 11.4}, "rev-vdW-DF2 against r²SCAN+rVV10": {"on_each_member's_sign": {"agree": 3, "disagree": 0}, "on_each_pair's_order": {"agree": 3, "disagree": 0}, "mean_difference": 0.0333, "mean_absolute_difference_as_percent_of_the_mean_size": 8.8, "mean_absolute_difference_in_changes_between_members_as_percent_of_their_mean_size": 4.8}, "RPBE against r²SCAN+rVV10": {"on_each_member's_sign": {"agree": 3, "disagree": 0}, "on_each_pair's_order": {"agree": 3, "disagree": 0}, "mean_difference": 0.103, "mean_absolute_difference_as_percent_of_the_mean_size": 60.5, "mean_absolute_difference_in_changes_between_members_as_percent_of_their_mean_size": 52.4}}}]}